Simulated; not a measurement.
{"formula": "SiC", "space_group": "P6_3mc", "property": "point defect", "of": {"defect": "Ta on Si's site", "site": ["Si", "2a", 0, 0, 0]}, "method": {"name": "r²SCAN supercell at one k-point, searched from several starting structures in PBEsol, corrected for its size, and set against HSE06's band edges, with the energies of the states that are stable or nearly so from a larger supercell of 184 atoms", "program": "VASP 6.6.1, with our DFT code for the band edges and the permittivity, and pydefect 0.10.1 for the correction", "known_error": "Twenty donors' levels were 0.15 eV from measured ones on average, but the seven deeper than 0.1 eV were 0.4 off and the worst 1.4; formation energies were 0.5 eV off for Schottky and Frenkel pairs, nearly all in halides, and a like calculation of neutral oxygen vacancies was 0.8 eV off; those tests had no larger supercell."}, "notes": ["Where Ta has a partly filled d or f shell, its levels are less sure, since r²SCAN misplaces such a shell.", "Only the nearest neighbours are listed, so longer bonds may be left out. An element's sites are numbered in the order in which the structure lists them. HSE06 often makes so wide a gap too narrow, by a few tenths of an eV or, in the widest, by over 2 eV, so levels may lie further from one edge or both than is given, and one just inside the true gap may be missed. The edges' error also passes into the formation energies of charged states, and of those with a shallow or localised carrier.", "Spin–orbit coupling is left out, though it is strong in the 5d shell of Ta, so any level or spin that involves that shell is less sure.", "The remaining notes are on the crystal's structure and ground state.", "A crystal with this formula and space group has been made, but this one began from another, predicted structure, and needn't have the same arrangement of atoms.", "The gap in r²SCAN is typically 20 to 30% too narrow, by our tests."], "structure": {"cell": {"a": 3.078, "c": 10.076}, "sites": [["Si", "2a", 0, 0, 0], ["Si", "2b", "1/3", "2/3", 0.2501], ["C", "2a", 0, 0, 0.1874], ["C", "2b", "1/3", "2/3", 0.4381]], "relaxed_in": "r²SCAN", "starting_structure": "a calculated one from the Alexandria database"}, "values": {"host_band_gap_eV": 3.14, "stable_charges": [1, 0], "further_charges_may_be_stable": true, "transition_levels": [{"charges": "+1/0", "above_valence_band_eV": 2.35, "below_conduction_band_eV": 0.8, "kind": "electron localised at the defect"}], "formation_energy_with_fermi_level_at_valence_band_top_eV": {"+1": 1.52, "0": 3.87, "-1": 7.44}, "formation_energy_with_fermi_level_in_mid_gap_eV": 3.09, "growth_for_these_energies": {"favours_the_defect": "most", "chemical_potentials_from_elements_at_0_K_eV": {"Ta": -0.98, "Si": -0.2}, "in_equilibrium_with": ["solid TaC from the Materials Project"]}, "unpaired_electrons": {"+1": 0, "0": 1}, "capture_of_a_carrier": {"charge_before": 0, "captures": "hole", "zero_phonon_line_eV": 2.35, "relaxation_energy_eV": 0.34, "mean_phonon_energy_meV": 80, "huang_rhys_factor": 4.2, "classical_barrier_to_nonradiative_capture_eV": 2.95, "emission_peak_if_radiative_eV": 2.0, "emission_width_at_300_K_eV": 0.41}}, "ground_state": {"method": "r²SCAN", "program": "our DFT code", "energy_above_hull_meV_per_atom": 0, "magnetic_order": "none"}, "notes_on_the_results": {"notes": ["Charges from +1 to −3 were calculated, in a supercell of 96 atoms whose images lie 10.1 Å apart. There, at one mean-value k-point, away from Γ, VASP relaxed 43 defect structures with PBEsol, and then, with r²SCAN, the best at each charge that the defect held. A relaxation stops, often at its first step in the second functional, once it is predicted to gain under 4 meV more in the first or 8 meV in the second, and that gain is counted. One that runs out of steps may have up to 50 meV left. The size correction (after Kumagai and Oba) uses a static permittivity of 9.8 to 10.4 by axis. Each of two sites of Si had its own search through the charges. The numbers here are for the site Si1, on which the defect costs least in r²SCAN, to within 0.05 eV, at a charge of 0.", "Aligned by the mean electrostatic potential, HSE06's valence-band top lies 0.49 eV below r²SCAN's, and its conduction-band bottom 0.04 eV above r²SCAN's, whose gap is 2.61 eV with the supercell's settings. Unless it is said below, a deep level stays put while those edges move, so its depth changes by that edge's shift.", "With r²SCAN, VASP also relaxed the states that are stable or nearly so in a larger supercell, of 184 atoms whose images lie 13.0 Å apart, and corrected them likewise. That changed their energies by −0.06 eV at +1 and −0.04 eV at 0 with the electron trapped. The results include those changes, while the structures, the relaxation that follows a capture and any other state's energy are the first cell's. Counting from the valence-band top, the first cell alone gave (+1/0) at 2.33 eV.", "At the level (+1/0) the electron is localised on a single Ta (one with 5 C neighbours). Its energy is taken from the orbital that it fills, in the distorted cell with that orbital empty, since r²SCAN would spread it out, and moves with the conduction-band bottom from r²SCAN to HSE06. It isn't known whether the defect can turn negative, since no starting structure put a second electron into the first one's distortion.", "At a charge of +1, it has 4 C at 2.02 Å, where Si had 4 C at 1.88 Å. At a charge of 0 the defect has the localised electron. 74% of its orbital is on one Ta. The Ta's 5 bonds to C, of 2.02 to 3.06 Å, change by between −0.12 and +0.08 Å.", "At a charge of 0 the defect can capture a hole from the valence-band top, which frees 2.35 eV. The atoms then move, by 1.5 amu^½ Å in mass-weighted distance, and give 0.34 eV to phonons, so the emission peaks at 2.00 eV. Of that relaxation, 0.10 eV is the correction for the cell's size, mostly for the ions' polarisation beyond it. The motion and its forces are only those within the cell. By the forces that set off that motion, the phonons' mean energy is 80 meV, and so the Huang–Rhys factor is 4.2. That makes the band 0.39 eV wide at half its height in the cold, and 0.41 eV at 300 K. The two states' parabolas cross 2.9 eV up, which is the classical barrier to capture without light. Any error in HSE06's gap passes into these energies. Stiff modes rule the phonons' mean energy, so the Huang–Rhys factor is a lower bound. This isn't the light of a transition within Ta's own d or f shells, which wasn't calculated. In our tests in GaN, this method's emission peaks were 0.15 to 0.9 eV too low.", "The levels on the other site are only for information, and are from r²SCAN's energies in the first supercell, counted from HSE06's valence-band top. On Si2 it costs 0.12 eV more in mid-gap, and has (+1/0) at 2.31 eV.", "The functionals r²SCAN, HSE06 and DD-RSH-CAM agree that this defect can turn positive (a donor level), but not on whether it can also turn negative (an acceptor level): in r²SCAN and HSE06 it is stable at a charge of +1 and 0; in DD-RSH-CAM at +1, 0 and −1. A level counts here however deep it is, and needn't dope the crystal. Further charges may be stable in each. The one level that can be compared is (+1/0): r²SCAN, HSE06 and DD-RSH-CAM put it 75%, 80% and 78% of the way up their gaps, and differ by 5% of the gap. These results aren't independent: each hybrid starts from r²SCAN's structures and spins and tries no other charge, and r²SCAN takes HSE06's band edges.", "Across a series of dopants on Si's site in this crystal, r²SCAN, HSE06 and DD-RSH-CAM agree on the trend of the levels that all three give as values. Among 8 dopants, 39 pairs of those levels have the same charges and lie at least 5% of the gap apart in some functional, and all three put 39 of these pairs in the same order. That leaves out any level that one of them doesn't settle, on which they may agree less. On whether a dopant can turn positive, negative, both or neither anywhere in the gap, they agree for 6 of the 8 whose stable charges all three give."]}, "run_times": {"this_property": ["Our DFT code, r²SCAN single point (8 atoms, 192 k-points): 10 s on 4 vCPUs (Intel Xeon).", "Our DFT code, HSE06 single point with band energies (8 atoms, 192 k-points, bands at 2 k-points): 10 s on 16 vCPUs (Intel Xeon).", "Our DFT code, r²SCAN single point with band energies (8 atoms, 300 k-points, bands at 4 k-points): 7 s on 4 vCPUs (Intel Xeon).", "Our DFT code, r²SCAN DFPT Γ-point phonons, permittivity and Born charges with their ground state (8 atoms, 192 k-points, further k-points of its own for the field's response): 13 s on 16 vCPUs (Intel Xeon).", "pydefect, finite-size charge corrections, 62 runs: 2 to 5 s each on 4 vCPUs (AMD EPYC), summing to 2.5 min.", "Its runs, timed or not, include those on the perfect crystal, and any on an element, but not those behind its hull of competing phases."]}}